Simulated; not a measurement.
{"formula": "Ge2Sb2Te5", "space_group": "P-3m1", "property": "spin–orbit splittings at the band edges", "method": {"name": "r²SCAN with spin–orbit coupling", "program": "dft", "known_error": "In our tests on 11 semiconductors with no atom heavier than tellurium, r²SCAN's split-off energies were typically 5% under the measured ones (in Carrier and Wei, arXiv:cond-mat/0403409), while its gaps are usually too narrow, and its spin splittings have had only one test against measurement (Sakano et al., arXiv:1205.3005)."}, "notes": ["The bands, and so the gap, were made self-consistent with spin–orbit coupling, with no atom moved.", "The remaining notes are on the crystal's structure and ground state.", "A crystal with this formula and space group has been made, but this one began from another, predicted structure, and needn't have the same arrangement of atoms.", "Without spin–orbit coupling, a narrow gap in r²SCAN+rVV10 of a compound of Sb, Te, Hg or Tl can be too wide as well as too narrow.", "With spin–orbit coupling a gap in r²SCAN+rVV10 is usually too narrow, so it needn't be nearer the real one than the gap without."], "structure": {"cell": {"a": 4.245, "c": 17.226}, "sites": [["Ge", "2d", "1/3", "2/3", 0.0992], ["Sb", "2c", 0, 0, 0.3133], ["Te", "1a", 0, 0, 0], ["Te", "2d", "1/3", "2/3", 0.4125], ["Te", "2d", "1/3", "2/3", 0.8039]], "relaxed_in": "r²SCAN+rVV10", "starting_structure": "a calculated one from the Materials Project"}, "values": {"r²SCAN_gap_without_the_coupling_eV": 0.31, "r²SCAN_gap_with_the_coupling_eV": 0.0}, "measured": ["Measured: optical gap 0.5 eV (hexagonal)."], "ground_state": {"method": "r²SCAN+rVV10", "program": "dft", "energy_above_hull_meV_per_atom": 17, "magnetic_order": "none"}, "notes_on_the_results": {"notes": ["With the coupling any gap is under 0.05 eV in this functional, so there are no band edges to tell of.", "HSE06 with the coupling keeps a gap, of 0.22 eV."]}, "run_times": {"this_property": ["r²SCAN single point, 2 runs (9 atoms): 5 s (36 k-points) and 15 s (225 k-points) on 4 vCPUs (AMD EPYC).", "r²SCAN single point with band energies (9 atoms, 144 k-points, bands at 95 k-points): 11 s on 16 vCPUs (AMD EPYC).", "r²SCAN single point with band energies, 4 runs (9 atoms, 144 k-points): from 14 s (bands at 15 k-points) to 27 s (bands at 60 k-points) on 4 vCPUs (AMD EPYC), summing to 70 s.", "r²SCAN+SOC single point with band energies (9 atoms, 98 k-points, with a search for the band edges over many further k-points): 3.0 min on 16 vCPUs (AMD EPYC).", "Together these used 57 vCPU-minutes."]}}